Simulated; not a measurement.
{"series": "SiHF*, on the clean faces of conductors", "what_changes": "the face", "about": "These values are gathered from the members' own records, and the series may have further members that aren't given here. A pair of members is compared in the methods that have both. The methods disagree on it if two put it in opposite orders, each by more than any stated margin, and it's otherwise too close to tell if one is within that margin. Signs are counted likewise. A percentage is null where the mean size is within the margin. Agreement between methods doesn't show that they're right.", "quantities": [{"quantity": "the energy of HF(g) + SiH4(g) → SiHF* + 2 H2(g), in eV", "methods_and_checks": ["Plane-wave PAW DFT. rev-vdW-DF2 made the structures and vibrations, from starts that learned potentials proposed, and r²SCAN+rVV10, optB88-vdW and RPBE are single points on those structures. optB88-vdW is close kin to rev-vdW-DF2, so their agreement shows little, and RPBE has no dispersion, so it binds large fragments too weakly. A star marks what is adsorbed. Each fragment is alone in its cell on a clean face, where a film that grows is crowded and rough. Energies are electronic, with no zero-point energy unless they say so. Against 9 binding energies of H, O and small molecules on Ru, Rh and Ir, derived from measurements, the mean absolute error was 0.33 eV (29% of the mean size) in rev-vdW-DF2, 0.49 (43%) in r²SCAN+rVV10, 0.33 (29%) in optB88-vdW and 0.29 (25%) in RPBE. In rev-vdW-DF2, all of them were too strong. RPBE's error is mostly that of NH₃ and two alkanes, which it binds too weakly or not at all. In rev-vdW-DF2, 7 differences between them of over 0.2 eV (0.61 on average) were 25% off, and 100% had the right sign. So rev-vdW-DF2 missed our pass mark (0.2 eV and 25%, with differences under 50% off and 85% right in sign). Trends between faces are barely tested. No measured case had a halogen, a precursor or a large ligand, or was on Mo or a compound."], "members": [{"member": "C49-TiSi₂(021)", "rev-vdW-DF2": -1.72, "r²SCAN+rVV10": -1.87, "optB88-vdW": -1.7, "RPBE": -1.26}, {"member": "C54-TiSi₂(111)", "rev-vdW-DF2": -1.58, "r²SCAN+rVV10": -1.63, "optB88-vdW": -1.55, "RPBE": -1.1}, {"member": "C54-TiSi₂(131)", "note": "In DFT 1 of its 5 starts didn't stay whole, and the lowest of those became SiH* + F*, so this minimum may be a high and short-lived one, whose energy is no guide to how strongly the face binds it.", "rev-vdW-DF2": -2.34, "r²SCAN+rVV10": -2.53, "optB88-vdW": -2.28, "RPBE": -1.79}, {"member": "CoSi(100)", "rev-vdW-DF2": -1.95, "r²SCAN+rVV10": -2.26, "optB88-vdW": -1.82, "RPBE": -1.34}, {"member": "CoSi₂(110)", "rev-vdW-DF2": -1.8, "r²SCAN+rVV10": -1.99, "optB88-vdW": -1.79, "RPBE": -1.3}, {"member": "CoSi₂(111)", "rev-vdW-DF2": -1.96, "r²SCAN+rVV10": -2.22, "optB88-vdW": -1.92, "RPBE": -1.49}, {"member": "CsCl-type RuSi(110)", "rev-vdW-DF2": -2.05, "r²SCAN+rVV10": -2.12, "optB88-vdW": -2.02, "RPBE": -1.49}, {"member": "HfSi(210)", "rev-vdW-DF2": -1.77, "r²SCAN+rVV10": -1.81, "optB88-vdW": -1.78, "RPBE": -1.14}, {"member": "Ir(100)", "rev-vdW-DF2": -3.18, "r²SCAN+rVV10": -3.47, "optB88-vdW": -3.17, "RPBE": -2.59}, {"member": "Ir(111)", "rev-vdW-DF2": -2.96, "r²SCAN+rVV10": -3.24, "optB88-vdW": -2.94, "RPBE": -2.36}, {"member": "Ir(211)", "note": "In DFT 1 of its 5 starts didn't stay whole, and the lowest of those became SiF* + H*, so this minimum may be a high and short-lived one, whose energy is no guide to how strongly the face binds it.", "rev-vdW-DF2": -3.18, "r²SCAN+rVV10": -3.46, "optB88-vdW": -3.16, "RPBE": -2.61}, {"member": "IrSi(011)", "rev-vdW-DF2": -2.6, "r²SCAN+rVV10": -2.88, "optB88-vdW": -2.55, "RPBE": -2.02}, {"member": "MnP-type RhSi(011)", "rev-vdW-DF2": -2.21, "r²SCAN+rVV10": -2.33, "optB88-vdW": -2.19, "RPBE": -1.61}, {"member": "Mo(110)", "rev-vdW-DF2": -2.92, "r²SCAN+rVV10": -3.16, "optB88-vdW": -2.85, "RPBE": -2.41}, {"member": "Mo(111)", "note": "In DFT 1 of its 3 starts didn't stay whole, and the lowest of those became SiF* + H*, so this minimum may be a high and short-lived one, whose energy is no guide to how strongly the face binds it.", "rev-vdW-DF2": -3.16, "r²SCAN+rVV10": -3.5, "optB88-vdW": -3.04, "RPBE": -2.55}, {"member": "Mo(321)", "rev-vdW-DF2": -3.29, "r²SCAN+rVV10": -3.57, "optB88-vdW": -3.17, "RPBE": -2.73}, {"member": "Mo₃Si(110)", "note": "In DFT 1 of its 4 starts didn't stay whole, and the lowest of those became SiF* + H*, so this minimum may be a high and short-lived one, whose energy is no guide to how strongly the face binds it.", "rev-vdW-DF2": -2.03, "r²SCAN+rVV10": -2.14, "optB88-vdW": -1.96, "RPBE": -1.53}, {"member": "Mo₅Si₃(110)", "rev-vdW-DF2": -2.0, "r²SCAN+rVV10": -2.06, "optB88-vdW": -2.01, "RPBE": -1.46}, {"member": "NbSi₂(10-12)", "note": "It moves an atom of the slab by 1.15 Å, so it doesn't simply lie on the face as that was cut.", "rev-vdW-DF2": -1.98, "r²SCAN+rVV10": -2.01, "optB88-vdW": -1.94, "RPBE": -1.34}, {"member": "NiSi(010)", "rev-vdW-DF2": -2.24, "r²SCAN+rVV10": -2.54, "optB88-vdW": -2.19, "RPBE": -1.72}, {"member": "NiSi(111)", "rev-vdW-DF2": -1.9, "r²SCAN+rVV10": -2.04, "optB88-vdW": -1.92, "RPBE": -1.46}, {"member": "NiSi₂(111)", "rev-vdW-DF2": -1.4, "r²SCAN+rVV10": -1.43, "optB88-vdW": -1.44, "RPBE": -0.98}, {"member": "Pt(111)", "rev-vdW-DF2": -3.11, "r²SCAN+rVV10": -3.41, "optB88-vdW": -3.11, "RPBE": -2.49}, {"member": "Rh(111)", "rev-vdW-DF2": -2.73, "r²SCAN+rVV10": -2.96, "optB88-vdW": -2.72, "RPBE": -2.12}, {"member": "Rh(211)", "note": "In DFT 1 of its 2 starts didn't stay whole, and the lowest of those became SiF* + H*, so this minimum may be a high and short-lived one, whose energy is no guide to how strongly the face binds it.", "rev-vdW-DF2": -3.26, "r²SCAN+rVV10": -3.7, "optB88-vdW": -3.08, "RPBE": -2.48}, {"member": "Ru(0001)", "note": "It is 0.67 eV higher in rev-vdW-DF2 in the lowest pose found with no bond past the usual limit. In DFT 1 of its 6 starts didn't stay whole, and the lowest of those became SiF* + H*, so this minimum may be a high and short-lived one, whose energy is no guide to how strongly the face binds it.", "rev-vdW-DF2": -3.17, "r²SCAN+rVV10": -3.47, "optB88-vdW": -3.05, "RPBE": -2.53}, {"member": "TaSi₂(10-12)", "note": "It moves an atom of the slab by 1.16 Å, so it doesn't simply lie on the face as that was cut.", "rev-vdW-DF2": -1.96, "r²SCAN+rVV10": -2.03, "optB88-vdW": -1.92, "RPBE": -1.32}, {"member": "Ti₅Si₃(0001)", "note": "It has no spin in r²SCAN+rVV10, which would make the slab a stronger magnet. Its energy includes rev-vdW-DF2's change with spin less the clean slab's, of -0.01 eV. It had the program's warning on its electronic state: unconfirmed state.", "rev-vdW-DF2": -2.57, "r²SCAN+rVV10": -2.62, "optB88-vdW": -2.55, "RPBE": -1.8}, {"member": "W(110)", "rev-vdW-DF2": -3.06, "r²SCAN+rVV10": -3.42, "optB88-vdW": -2.95, "RPBE": -2.58}, {"member": "ZrSi₂(021)", "rev-vdW-DF2": -1.88, "r²SCAN+rVV10": -2.04, "optB88-vdW": -1.87, "RPBE": -1.44}, {"member": "hexagonal MoSi₂(10-11)", "rev-vdW-DF2": -1.94, "r²SCAN+rVV10": -2.04, "optB88-vdW": -1.94, "RPBE": -1.39}, {"member": "tetragonal MoSi₂(110)", "rev-vdW-DF2": -2.08, "r²SCAN+rVV10": -2.22, "optB88-vdW": -2.01, "RPBE": -1.51}, {"member": "tetragonal MoSi₂(112)", "rev-vdW-DF2": -1.69, "r²SCAN+rVV10": -1.83, "optB88-vdW": -1.68, "RPBE": -1.17}, {"member": "tetragonal WSi₂(112)", "note": "It moves distant atoms of the slab by up to 0.45 Å, so its energy may include a change of the face itself.", "rev-vdW-DF2": -1.74, "r²SCAN+rVV10": -1.88, "optB88-vdW": -1.74, "RPBE": -1.22}, {"member": "δ-Ni₂Si(100)", "rev-vdW-DF2": -2.41, "r²SCAN+rVV10": -2.67, "optB88-vdW": -2.27, "RPBE": -1.81}], "agreement": {"margin": 0.05, "all methods but RPBE": {"on_each_member's_sign": {"agree": 35, "disagree": 0}, "on_each_pair's_order": {"agree": 508, "disagree": 16, "too_close_to_tell": 71}}, "all methods": {"on_each_member's_sign": {"agree": 35, "disagree": 0}, "on_each_pair's_order": {"agree": 500, "disagree": 24, "too_close_to_tell": 71}}, "r²SCAN+rVV10 against rev-vdW-DF2": {"on_each_member's_sign": {"agree": 35, "disagree": 0}, "on_each_pair's_order": {"agree": 528, "disagree": 4, "too_close_to_tell": 63}, "mean_difference": -0.192, "mean_absolute_difference_as_percent_of_the_mean_size": 8.2, "mean_absolute_difference_in_changes_between_members_as_percent_of_their_mean_size": 19.2}, "optB88-vdW against rev-vdW-DF2": {"on_each_member's_sign": {"agree": 35, "disagree": 0}, "on_each_pair's_order": {"agree": 529, "disagree": 3, "too_close_to_tell": 63}, "mean_difference": 0.044, "mean_absolute_difference_as_percent_of_the_mean_size": 2.1, "mean_absolute_difference_in_changes_between_members_as_percent_of_their_mean_size": 8.6}, "RPBE against rev-vdW-DF2": {"on_each_member's_sign": {"agree": 35, "disagree": 0}, "on_each_pair's_order": {"agree": 517, "disagree": 9, "too_close_to_tell": 69}, "mean_difference": 0.562, "mean_absolute_difference_as_percent_of_the_mean_size": 24.1, "mean_absolute_difference_in_changes_between_members_as_percent_of_their_mean_size": 13.8}}}]}